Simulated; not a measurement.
{"material": "amorphous SiO₂/largely crystalline HfO₂ with an oxide layer of 75% Ga and 25% Sc", "family": "dipole layers between amorphous silica and largely crystalline hafnia", "design": {"dopant": "Sc", "codopant": "Ga", "share": 75}, "added_cations_1e14_per_cm2": {"Ga": 5.44, "Sc": 1.81}, "method": "Learned potentials made this structure. NEP89 quenched the two films, and PET-MAD relaxed them, and then, with every mass set to 25 u, melted the middle of the stack at 5000 K, held it at 3200 K for 4.5 ps, cooled it to 1400 K in 9 ps and then to 100 K, and relaxed it. r²SCAN at 500 eV (PAW, Γ point, dipole correction) then relaxed it for up to 12 steps, towards 0.12 eV/Å. Atoms tagged 0 stayed where the potentials put them, and those tagged 2 moved as one body. The undoped stacks' and crystalline oxides' values were calculated beforehand in the DFT code, with the same PAW files. A threshold shift is the vacuum step of a blank, which is the same stack with a layer of HfO₂, less this stack's.", "check_against_measurements": "This method missed its check: for six elements, differences between mean shifts were 0.32 V off, where 0.25 was allowed and predicting no change gives 0.44. That supports a large change's direction, and not its size. The other quantities are unchecked. No measured shift was compared for Ga. Measured with Sc alone, in other stacks: −0.05 V for a whole film of its oxide, with fixed charge taken out (Adachi et al., ECS Transactions 11(4), 157, 2007).", "limits": "There is no silicon channel, gate metal or fixed charge, and the layer was put at the interface by hand. The potentials have no explicit long-range electrostatics. PET-MAD's energies favour large dipoles more than r²SCAN's do, so it probably exaggerates differences between layers. The slab's free faces can set its gap. The melt's height is fixed by an assumed volume for each oxide, which the added thickness mostly repeats.", "note": "This is one small glass. Its step scatters from glass to glass by 0.6 to 1.2 V, depending on the layer, so only the mean of many is a prediction. A state's shares are as the DFT code divides it among the atoms, and another division would give other shares.", "zero_of_the_shifts": "The blank only adds HfO₂ to HfO₂, which should shift nothing, yet its vacuum step lies 0.26 ± 0.05 V from that of the stack with no layer, for an unknown cause. So the zero of these shifts is unsure by about that much, and those from the blank were mostly more negative than the measured ones.", "threshold_shift_of_all_cells_V": {"mean": 0.043, "standard_error": 0.068, "cells": 127, "mean_from_the_stack_with_no_layer": 0.308}, "r2SCAN": {"vacuum_step_hafnia_less_silica_eV": -2.206, "slab_gap_eV": 3.721, "highest_filled_state_shares": {"O": 0.95, "Si": 0.03, "Hf": 0.0, "Sc": 0.02, "Ga": 0.01}, "lowest_empty_state_shares": {"O": 0.41, "Si": 0.0, "Hf": 0.51, "Sc": 0.06, "Ga": 0.02}, "threshold_shift_V": 0.381, "largest_force_left_eV_per_angstrom": 0.055, "dopants": {"Ga": {"effective_coordination_number": 4.1, "oxygen_bond_angstrom": 1.864, "share_of_its_oxygens_on_Si": 0.5, "share_of_its_oxygens_on_Hf": 0.67}, "Sc": {"effective_coordination_number": 3.9, "oxygen_bond_angstrom": 2.004, "share_of_its_oxygens_on_Si": 0.5, "share_of_its_oxygens_on_Hf": 0.5}}, "Si_O_Si_bridges": 40, "oxygens_on_one_Si": 16, "O_O_bonds": 0}, "structure_from_the_learned_potentials": {"cell_angstrom": [10.5, 10.5, 29.0], "elements": "O Si O O O O O O Si Si O O O Si O O O Si O O Si O O O Si Si O Si Si Si Si O O O O O O Si Si O Si O Si O O O O O Si Si O O O Si O O O Si O O Si O Si O O Si Si O O O O O Hf O O O Hf O O O O O O O O O Hf O Hf O O O O O O O Hf O O O O O Hf O Hf O O O Hf O Hf Hf Hf O O O Hf O Hf Hf O O O Hf Hf O Hf O Hf O O Hf O O O Hf O Hf Hf Hf O Hf O O Sc Ga O O Ga O Sc O O O O O Ga O Ga Ga O O O Ga", "tags": "11000011000111110101000110110001100010001001010111000100100101010110100021211122221122221212212211122111121222221212111121122122212211111212211111111111111111111111", "positions_angstrom": [[1.027, 5.024, 11.544], [0.657, 1.334, 9.511], [7.84, 9.416, 5.913], [8.157, 5.403, 7.703], [1.144, 0.239, 6.16], [3.814, 4.537, 5.901], [7.047, 8.789, 10.391], [6.821, 0.819, 9.895], [5.002, 1.686, 6.436], [2.759, 5.348, 6.863], [5.724, 2.92, 5.69], [2.978, 10.432, 12.568], [4.634, 9.767, 10.411], [3.954, 9.29, 11.836], [9.445, 3.584, 12.428], [7.746, 6.463, 11.062], [7.448, 3.324, 9.211], [10.333, 4.024, 11.15], [1.737, 1.59, 8.282], [3.354, 6.709, 15.096], [8.158, 5.497, 6.075], [0.932, 2.723, 5.962], [3.029, 6.828, 6.282], [9.412, 4.831, 10.055], [8.245, 8.028, 11.166], [9.995, 9.21, 8.966], [9.642, 8.475, 10.406], [1.532, 0.642, 12.262], [6.322, 9.556, 6.479], [4.019, 7.942, 6.898], [8.679, 4.283, 8.753], [5.311, 5.698, 10.246], [0.784, 7.086, 13.856], [1.177, 5.092, 6.762], [6.14, 9.698, 8.097], [0.122, 8.522, 5.917], [0.241, 0.002, 13.074], [4.744, 5.787, 8.76], [5.435, 4.437, 6.144], [9.903, 0.354, 9.015], [6.293, 5.903, 11.545], [5.652, 0.36, 5.819], [0.051, 3.935, 6.54], [6.369, 4.418, 12.272], [9.838, 3.474, 7.935], [5.334, 2.72, 10.592], [8.956, 8.503, 7.953], [1.372, 0.432, 10.672], [10.147, 0.361, 14.547], [6.262, 2.228, 9.338], [4.578, 7.365, 8.334], [5.369, 8.294, 6.066], [9.338, 4.465, 5.586], [3.665, 5.174, 14.877], [8.583, 6.984, 5.675], [2.973, 9.179, 6.807], [0.249, 2.669, 10.301], [1.333, 9.26, 6.764], [5.412, 1.902, 7.981], [4.57, 2.38, 13.1], [9.041, 8.372, 6.331], [5.227, 9.528, 12.925], [1.845, 1.586, 6.662], [5.715, 6.888, 12.651], [5.596, 4.886, 7.706], [5.795, 2.902, 12.139], [6.114, 9.87, 9.702], [3.397, 1.702, 6.253], [3.15, 7.918, 11.803], [3.217, 5.222, 8.446], [0.969, 8.95, 8.321], [6.674, 5.241, 5.446], [6.564, 7.76, 23.128], [1.596, 8.669, 16.407], [0.02, 6.021, 23.501], [6.374, 6.455, 19.337], [4.258, 2.799, 16.536], [3.433, 1.54, 15.113], [2.462, 9.517, 23.549], [5.267, 9.509, 23.498], [2.781, 4.262, 21.725], [0.062, 4.273, 21.538], [3.607, 9.573, 19.877], [1.234, 5.173, 18.448], [2.463, 6.012, 23.542], [8.037, 0.763, 21.737], [6.563, 0.76, 23.125], [7.709, 9.514, 23.554], [9.848, 5.115, 18.064], [0.068, 0.764, 21.541], [7.173, 4.603, 17.552], [0.013, 2.525, 23.492], [2.787, 0.762, 21.733], [5.121, 4.658, 15.45], [5.318, 7.754, 21.54], [8.04, 7.767, 21.744], [2.607, 4.272, 19.491], [3.883, 5.907, 19.931], [4.068, 9.692, 15.446], [5.31, 4.259, 21.532], [2.457, 2.516, 23.543], [8.966, 1.449, 14.736], [4.759, 7.886, 19.381], [9.738, 6.159, 16.431], [7.698, 2.633, 16.87], [0.07, 7.778, 21.549], [6.343, 9.255, 19.347], [8.034, 4.268, 21.732], [3.901, 6.011, 22.015], [7.704, 2.514, 23.543], [9.152, 6.017, 22.028], [1.313, 4.266, 23.121], [5.193, 0.59, 14.33], [5.316, 0.756, 21.537], [8.985, 1.96, 19.849], [5.266, 6.005, 23.493], [2.349, 0.002, 16.388], [9.542, 9.458, 15.248], [2.714, 0.9, 19.484], [7.962, 7.876, 19.255], [5.262, 2.512, 23.49], [4.202, 4.172, 18.096], [8.21, 8.417, 12.744], [1.319, 7.767, 23.131], [1.314, 0.766, 23.126], [9.093, 6.16, 19.607], [3.903, 9.513, 22.02], [7.709, 6.01, 23.552], [9.147, 2.517, 22.018], [1.131, 0.422, 18.26], [0.019, 9.525, 23.512], [3.897, 2.513, 22.014], [1.416, 2.609, 19.529], [9.626, 3.113, 17.566], [6.557, 2.516, 18.799], [7.411, 0.629, 19.559], [4.425, 7.769, 17.548], [6.559, 4.261, 23.12], [0.165, 7.712, 15.511], [9.156, 9.517, 22.032], [2.788, 7.765, 21.736], [5.834, 4.465, 19.258], [3.85, 2.565, 19.988], [6.758, 9.918, 14.933], [6.939, 5.504, 15.715], [2.874, 2.93, 13.714], [1.595, 2.175, 12.765], [8.175, 8.224, 17.36], [7.93, 9.687, 16.302], [7.974, 0.638, 17.53], [2.038, 6.384, 12.498], [3.252, 4.81, 13.33], [3.565, 1.218, 17.675], [0.887, 0.839, 15.452], [6.902, 1.935, 12.869], [2.777, 3.929, 15.56], [6.571, 8.288, 13.555], [5.947, 1.931, 15.904], [4.532, 7.934, 15.775], [10.434, 1.815, 18.741], [8.804, 9.613, 19.909], [6.249, 7.347, 15.214], [7.877, 3.828, 15.134], [8.379, 2.81, 13.604]]}, "structure_after_r2SCAN": {"cell_angstrom": [10.5, 10.5, 29.0], "elements": "O Si O O O O O O Si Si O O O Si O O O Si O O Si O O O Si Si O Si Si Si Si O O O O O O Si Si O Si O Si O O O O O Si Si O O O Si O O O Si O O Si O Si O O Si Si O O O O O Hf O O O Hf O O O O O O O O O Hf O Hf O O O O O O O Hf O O O O O Hf O Hf O O O Hf O Hf Hf Hf O O O Hf O Hf Hf O O O Hf Hf O Hf O Hf O O Hf O O O Hf O Hf Hf Hf O Hf O O Sc Ga O O Ga O Sc O O O O O Ga O Ga Ga O O O Ga", "tags": "11000011000111110101000110110001100010001001010111000100100101010110100021211122221122221212212211122111121222221212111121122122212211111212211111111111111111111111", "positions_angstrom": [[1.212, 5.077, 11.29], [0.668, 1.324, 9.488], [7.84, 9.416, 5.913], [8.157, 5.403, 7.703], [1.144, 0.239, 6.16], [3.814, 4.537, 5.901], [7.101, 8.855, 10.427], [6.905, 0.846, 9.852], [5.002, 1.686, 6.436], [2.759, 5.348, 6.863], [5.724, 2.92, 5.69], [3.082, 10.47, 12.521], [4.69, 9.872, 10.349], [4.062, 9.36, 11.769], [9.744, 3.748, 12.447], [7.778, 6.498, 10.934], [7.448, 3.324, 9.211], [10.479, 4.081, 11.048], [1.737, 1.59, 8.282], [3.531, 6.801, 14.898], [8.158, 5.497, 6.075], [0.932, 2.723, 5.962], [3.029, 6.828, 6.282], [9.435, 4.837, 10.039], [8.308, 8.034, 11.122], [9.995, 9.21, 8.966], [9.704, 8.467, 10.392], [1.691, 0.756, 12.156], [6.322, 9.556, 6.479], [4.019, 7.942, 6.898], [8.679, 4.283, 8.753], [5.307, 5.709, 10.251], [0.946, 7.214, 13.604], [1.177, 5.092, 6.762], [6.14, 9.698, 8.097], [0.122, 8.522, 5.917], [0.363, 0.25, 12.983], [4.744, 5.787, 8.76], [5.435, 4.437, 6.144], [9.903, 0.354, 9.015], [6.36, 5.924, 11.484], [5.652, 0.36, 5.819], [0.051, 3.935, 6.54], [6.555, 4.433, 12.156], [9.838, 3.474, 7.935], [5.356, 2.72, 10.553], [8.956, 8.503, 7.953], [1.466, 0.438, 10.6], [10.343, 0.583, 14.477], [6.28, 2.226, 9.304], [4.578, 7.365, 8.334], [5.369, 8.294, 6.066], [9.338, 4.465, 5.586], [3.878, 5.277, 14.655], [8.583, 6.984, 5.675], [2.973, 9.179, 6.807], [0.261, 2.656, 10.276], [1.333, 9.26, 6.764], [5.412, 1.902, 7.981], [4.8, 2.454, 13.069], [9.041, 8.372, 6.331], [5.365, 9.576, 12.825], [1.845, 1.586, 6.662], [5.848, 6.866, 12.661], [5.596, 4.886, 7.706], [5.966, 2.932, 12.036], [6.18, 9.911, 9.682], [3.397, 1.702, 6.253], [3.323, 7.963, 11.696], [3.217, 5.222, 8.446], [0.969, 8.95, 8.321], [6.674, 5.241, 5.446], [7.113, 7.894, 22.878], [1.829, 8.83, 16.083], [0.569, 6.155, 23.252], [6.85, 6.6, 19.06], [4.554, 2.913, 16.317], [3.637, 1.62, 14.978], [3.011, 9.652, 23.299], [5.816, 9.643, 23.248], [3.33, 4.396, 21.475], [0.61, 4.407, 21.288], [4.121, 9.725, 19.654], [1.698, 5.323, 18.228], [3.012, 6.146, 23.293], [8.585, 0.897, 21.488], [7.111, 0.895, 22.875], [8.257, 9.648, 23.305], [10.323, 5.217, 17.83], [0.616, 0.898, 21.292], [7.485, 4.705, 17.278], [0.562, 2.659, 23.242], [3.335, 0.896, 21.484], [5.345, 4.767, 15.204], [5.866, 7.888, 21.29], [8.588, 7.901, 21.494], [3.066, 4.422, 19.262], [4.404, 6.016, 19.696], [4.326, 9.795, 15.355], [5.859, 4.393, 21.282], [3.005, 2.651, 23.294], [9.141, 1.66, 14.708], [5.234, 8.017, 19.143], [10.176, 6.232, 16.219], [8.075, 2.734, 16.589], [0.618, 7.912, 21.299], [6.819, 9.377, 19.055], [8.582, 4.402, 21.482], [4.45, 6.146, 21.765], [8.253, 2.648, 23.294], [9.7, 6.151, 21.778], [1.862, 4.4, 22.872], [5.418, 0.653, 14.218], [5.865, 0.89, 21.287], [9.472, 2.097, 19.619], [5.815, 6.139, 23.244], [2.583, 0.151, 16.217], [9.777, 9.646, 15.071], [3.161, 1.026, 19.27], [8.446, 7.999, 19.005], [5.81, 2.646, 23.241], [4.617, 4.273, 17.86], [8.349, 8.362, 12.708], [1.868, 7.901, 22.882], [1.862, 0.9, 22.876], [9.573, 6.288, 19.361], [4.451, 9.647, 21.77], [8.258, 6.144, 23.303], [9.695, 2.652, 21.768], [1.534, 0.518, 18.085], [0.567, 9.659, 23.263], [4.446, 2.647, 21.764], [1.877, 2.76, 19.215], [10.006, 3.236, 17.308], [7.033, 2.652, 18.64], [7.862, 0.765, 19.343], [4.631, 7.801, 17.397], [7.108, 4.396, 22.87], [0.367, 7.865, 15.263], [9.704, 9.652, 21.782], [3.336, 7.899, 21.487], [6.28, 4.594, 18.99], [4.3, 2.686, 19.755], [7.001, 10.026, 14.77], [7.135, 5.613, 15.489], [3.076, 3.021, 13.588], [1.853, 2.304, 12.554], [8.628, 8.305, 17.094], [8.186, 9.787, 16.12], [8.321, 0.747, 17.313], [2.19, 6.43, 12.291], [3.435, 4.891, 13.126], [3.946, 1.314, 17.466], [1.087, 1.067, 15.365], [7.129, 1.971, 12.682], [3.022, 4.027, 15.373], [6.696, 8.344, 13.473], [6.239, 2.048, 15.726], [4.674, 8.013, 15.633], [10.873, 1.968, 18.472], [9.278, 9.739, 19.668], [6.429, 7.483, 15.151], [8.097, 3.98, 14.901], [8.54, 2.926, 13.42]]}, "run_times": ["melt and quench of 2 cells with the learned potential PET-MAD, 64 runs (164 atoms): 2,055 to 5,384 s each on 4 vCPUs (AMD EPYC, Intel Xeon).", "r²SCAN relaxation, 128 runs (164 atoms): 103 to 858 s each on 16 vCPUs (AMD EPYC, Intel Xeon).", "HSE06 single point, 4 runs (164 atoms): 388 to 704 s each on 16 vCPUs (AMD EPYC, Intel Xeon)."]}